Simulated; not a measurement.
{"formula": "LaFeIn5", "space_group": "P4/mmm", "property": "altermagnetism and spin splitting", "method": {"name": "r²SCAN", "program": "dft", "known_error": "Its classing of a given order agreed with a second analysis for all 137 antiferromagnets in our tests, so it is as sure as the calculated order and structure."}, "notes": ["In the calculated order, spins are opposed in all of the Fe–Fe pairs at 4.70 Å and in none at 6.65 Å. The real crystal's pattern can be another.", "The remaining notes are on the crystal's structure and ground state.", "r²SCAN puts the magnetic metals Cr, Fe and Co too low in energy beside many of their compounds, so one that has been made can seem unstable, most of all where that element is among its competing phases.", "r²SCAN can give a metal moments that are too large, or that the real one lacks, and can choose the wrong order."], "values": {"is_altermagnet": false, "largest_spin_moment_within_a_sphere_μB": 2.71}, "structure": {"cell": {"a": 4.702, "c": 7.73}, "sites": [["La", "1a", 0, 0, 0], ["Fe", "1b", 0, 0, 0.5], ["In", "1c", 0.5, 0.5, 0], ["In", "4i", 0, 0.5, 0.3094]], "relaxed_in": "r²SCAN", "starting_structure": "a calculated one from the Alexandria database"}, "ground_state": {"method": "r²SCAN", "program": "dft", "energy_above_hull_meV_per_atom": 39, "magnetic_order": "antiferromagnetic"}, "notes_on_the_results": {"notes": ["It isn't an altermagnet, since a translation takes one spin's atoms to the other's, which makes the two spins' bands the same at every k-point. None of the orders that were searched is one."]}}